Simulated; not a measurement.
{"formula": "Rb2Y2UTe6", "space_group": "C2/m", "property": "electric field gradients and quadrupole couplings", "method": {"name": "r²SCAN+rVV10", "program": "dft", "known_error": "In our tests on 74 crystals, none a known magnet or with a U, 83 quadrupole couplings lay typically 10% from the measured ones, but small ones can be far off, and in four salts with nearly degenerate d orbitals Fe's Mössbauer splittings were mostly 1.6 to 3 times too large."}, "notes": ["The gradients are for atoms at rest. Vzz is the tensor's principal value of largest size. A coupling is the size of eQVzz/h, for the isotope's tabulated quadrupole moment Q (Stone, IAEA, INDC(NDS)-0833, 2021). A site's number counts its element's sites in the structure's order.", "Spin–orbit coupling is left out, which can move the gradients at and beside U and Te. In our tests it moved some heavy elements' by next to nothing, and Bi's in Bi₂Se₃ by over half.", "The gradients are those of the magnetic state, whose order, uneven filling of the orbitals or slight distortion can give a site a gradient or an asymmetry that the structure's symmetry forbids. Where it makes a site's atoms differ, the largest is given. An NQR line leaves out the hyperfine field of that order, which would split it.", "The remaining notes are on the crystal's structure and ground state.", "A partly filled 5f shell has several states in r²SCAN, and a calculation can end in one that is up to 0.1 eV per atom above the lowest, with another gap and another ranking of the magnetic orders.", "The ground state's moments on uranium are the spins alone, without the orbital moments that spin–orbit coupling brings. The real moments on uranium, and their order, may be quite different, or they may vanish.", "With moments on an open 5f shell, the gap in r²SCAN+rVV10 was typically one to two thirds of HSE06's in our tests, both without spin–orbit coupling, which may narrow them.", "With spin–orbit coupling a gap in r²SCAN+rVV10 is usually too narrow, so it needn't be nearer the real one than the gap without.", "r²SCAN+rVV10 can choose the wrong magnetic order, or give one to a crystal that really has none."], "caution": "The crystal's structure or ground state is in some doubt; see the notes after the results.", "structure": {"cell": {"a": 7.632, "b": 13.227, "c": 9.017, "beta": 106.51}, "sites": [["Rb", "4g", 0, 0.1668, 0], ["Y", "4h", 0, 0.3322, 0.5], ["U", "2c", 0, 0, 0.5], ["Te", "4i", 0.266, 0, 0.2992], ["Te", "8j", 0.2354, 0.1645, 0.7025]], "relaxed_in": "r²SCAN+rVV10", "starting_structure": "a calculated one from the Alexandria database"}, "values": {"sites": {"Rb": {"Vzz_1e21_V_per_m2": -3.1, "asymmetry": 0.03, "Vzz_axis": "at 45° to its shortest bond (to Te)", "isotope": "87Rb", "quadrupole_coupling_size_MHz": 10.0, "highest_NQR_line_MHz": 5.0}, "Y": {"Vzz_1e21_V_per_m2": 0.12, "asymmetry": 0.36}, "U": {"Vzz_1e21_V_per_m2": null}, "Te1": {"Vzz_1e21_V_per_m2": -3.08, "asymmetry": 0.44}, "Te2": {"Vzz_1e21_V_per_m2": -3.52, "asymmetry": 0.26}}}, "ground_state": {"method": "r²SCAN+rVV10", "program": "dft", "energy_above_hull_meV_per_atom": 34, "magnetic_order": "antiferromagnetic"}, "notes_on_the_results": {"notes": ["In 10²¹ V/m², Vzz comes out as +6.28 (asymmetry 0.13) at U. That isn't given as a value, since the f shell may be partly filled, and this calculation can't be relied on for which of its orbitals are filled.", "The remaining notes are on the crystal's structure and ground state.", "The ground state's band edges weren't searched for again with spin–orbit coupling, so its gap with that may be too wide."]}, "run_times": {"this_property": ["r²SCAN+rVV10 single point with electric field gradients (22 atoms, 48 k-points, spin-polarised): 5.9 min on 16 vCPUs (Intel Xeon)."]}}